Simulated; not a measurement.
{"material": "amorphous La₀.₉Al₀.₁O₁.₅ on GaN", "family": "amorphous insulators on GaN and silicon carbide", "design": {"channel": "GaN", "host": "La", "guest": "Al", "share": 0.1, "nitrogen": 0}, "what": "one periodic stack of amorphous La₀.₉Al₀.₁O₁.₅ and GaN(0001), with two interfaces", "formula": "Al4Ga120La36H18N120O69", "method": "Quenched from the melt with the learned potential PET-MAD, and partly relaxed in r²SCAN with the channel's inner planes held. The barriers use this stack's line-up, HSE06 edges for the channel, and dielectric-dependent PBE0 edges for the vibrating glass. The channel is two mirrored halves, whose backs are capped with hydrogen and face each other across a gap.", "check_against_measurements": {"summary": "Barriers for holes were compared with 18 photoemission values from three groups, mostly of simple oxides on GaN. A change of insulator within one group's values was 0.63 eV off, against 1.03 eV for predicting no change, but among the metal oxides alone it was hardly better than predicting no change. Barriers for electrons failed the same check (1.6 eV off, no better than no change), and oxynitrides, the interface's own dipole and the other properties are unchecked.", "properties": {"barrier for holes": {"bar": "missed, with an error in a change of 0.63 eV, where 0.5 was allowed and predicting no change gives 1.03", "least_change_taken_as_resolved": "0.65 eV"}}, "failed": {"barrier for electrons": "an error in a change of 1.63 eV, against a bar of 0.50 and 1.60 for predicting no change"}}, "known_limit": "Against 12 measured cases on GaN and SiC, ten of this method's conduction edges were within about 0.8 eV, as often high as low. MgO's was about 3 eV too low, and that of an oxide of Al and Ti 1.5 eV too high. So a change in the barrier for electrons between insulators was no better than predicting none.", "caveats": ["By our own rule, a cell is partly crystallised if its cations' strongest Bragg peak is over half a perfect crystal's. Glassy ones have 0.15 to 0.4 of it, and some lie between.", "The hybrid's gaps of these glasses can miss those of real films by about 2 eV either way. Silica's is 9.9 eV against a measured 8.9 (Afanas'ev and Stesmans, 2000), and MgO's barriers on GaN are 2.3 eV for holes and 0.1 for electrons, against a measured 1.2 and 2.8 (Supardan and colleagues, 2019)."], "against_photoemission": "This very pair wasn't compared. In the check's La₂O₃ on GaN, the barrier for holes is 0.97 eV below one group's measured value. This design may miss by another amount.", "quench_ps": 13.8, "partly_crystallised": false, "strongest_bragg_peak_of_the_cations": 0.295, "barriers_ev": {"electrons": 2.089, "holes": 0.035}, "r2scan_gap_at_one_k_point_ev": 1.666, "largest_force_left_ev_angstrom": 0.11, "structure_from_learned_potential": {"lattice_angstrom": [[9.567, 5.524, 0.0], [-9.567, 5.524, 0.0], [0.0, 0.0, 47.917]], "sites_fractional": [["Ga", 0.0043, 0.4939, 0.586], ["Ga", 0.165, 0.8238, 0.587], ["Ga", 0.001, 0.9944, 0.5867], ["Ga", 0.1619, 0.32, 0.5873], ["Ga", 0.3278, 0.6575, 0.586], ["Ga", 0.3346, 0.1635, 0.5901], ["Ga", 0.5004, 0.4987, 0.5792], ["Ga", 0.663, 0.8402, 0.5878], ["Ga", 0.497, 0.9968, 0.5761], ["Ga", 0.6746, 0.3338, 0.5886], ["Ga", 0.8286, 0.6622, 0.5862], ["Ga", 0.8326, 0.1641, 0.5744], ["N", 0.1671, 0.6619, 0.5716], ["N", 0.3298, 0.9974, 0.5725], ["N", 0.1696, 0.1593, 0.5729], ["N", 0.3282, 0.4904, 0.5725], ["N", 0.4951, 0.828, 0.5714], ["N", 0.5037, 0.331, 0.5742], ["N", 0.6636, 0.6721, 0.5727], ["N", 0.8333, 0.9959, 0.5715], ["N", 0.6646, 0.1652, 0.5706], ["N", 0.8362, 0.4973, 0.5726], ["N", 0.9989, 0.8271, 0.573], ["N", 0.0022, 0.3284, 0.5705], ["Ga", 0.1667, 0.6667, 0.5314], ["Ga", 0.3291, 0.9996, 0.5309], ["Ga", 0.1672, 0.1657, 0.5323], ["Ga", 0.3311, 0.4986, 0.531], ["Ga", 0.4994, 0.8299, 0.5303], ["Ga", 0.5, 0.3306, 0.5318], ["Ga", 0.6682, 0.6687, 0.5311], ["Ga", 0.834, 0.9963, 0.5302], ["Ga", 0.666, 0.1687, 0.5289], ["Ga", 0.8344, 0.5001, 0.5321], ["Ga", 0.0001, 0.8323, 0.5321], ["Ga", 0.0038, 0.3365, 0.5299], ["N", 0.0, 0.5, 0.518], ["N", 0.1667, 0.8333, 0.518], ["N", 0.0, 0.0, 0.518], ["N", 0.1667, 0.3333, 0.518], ["N", 0.3333, 0.6667, 0.518], ["N", 0.3333, 0.1667, 0.518], ["N", 0.5, 0.5, 0.518], ["N", 0.6667, 0.8333, 0.518], ["N", 0.5, 0.0, 0.518], ["N", 0.6667, 0.3333, 0.518], ["N", 0.8333, 0.6667, 0.518], ["N", 0.8333, 0.1667, 0.518], ["Ga", 0.0, 0.5, 0.4771], ["Ga", 0.1667, 0.8333, 0.4771], ["Ga", 0.0, 0.0, 0.4771], ["Ga", 0.1667, 0.3333, 0.4771], ["Ga", 0.3333, 0.6667, 0.4771], ["Ga", 0.3333, 0.1667, 0.4771], ["Ga", 0.5, 0.5, 0.4771], ["Ga", 0.6667, 0.8333, 0.4771], ["Ga", 0.5, 0.0, 0.4771], ["Ga", 0.6667, 0.3333, 0.4771], ["Ga", 0.8333, 0.6667, 0.4771], ["Ga", 0.8333, 0.1667, 0.4771], ["N", 0.1667, 0.6667, 0.4638], ["N", 0.3333, 1.0, 0.4638], ["N", 0.1667, 0.1667, 0.4638], ["N", 0.3333, 0.5, 0.4638], ["N", 0.5, 0.8333, 0.4638], ["N", 0.5, 0.3333, 0.4638], ["N", 0.6667, 0.6667, 0.4638], ["N", 0.8333, 1.0, 0.4638], ["N", 0.6667, 0.1667, 0.4638], ["N", 0.8333, 0.5, 0.4638], ["N", 0.0, 0.8333, 0.4638], ["N", 1.0, 0.3333, 0.4638], ["Ga", 0.1667, 0.6667, 0.4229], ["Ga", 0.3333, 1.0, 0.4229], ["Ga", 0.1667, 0.1667, 0.4229], ["Ga", 0.3333, 0.5, 0.4229], ["Ga", 0.5, 0.8333, 0.4229], ["Ga", 0.5, 0.3333, 0.4229], ["Ga", 0.6667, 0.6667, 0.4229], ["Ga", 0.8333, 1.0, 0.4229], ["Ga", 0.6667, 0.1667, 0.4229], ["Ga", 0.8333, 0.5, 0.4229], ["Ga", 0.0, 0.8333, 0.4229], ["Ga", 1.0, 0.3333, 0.4229], ["N", 0.0, 0.5, 0.4096], ["N", 0.1667, 0.8333, 0.4096], ["N", 0.0, 0.0, 0.4096], ["N", 0.1667, 0.3333, 0.4096], ["N", 0.3333, 0.6667, 0.4096], ["N", 0.3333, 0.1667, 0.4096], ["N", 0.5, 0.5, 0.4096], ["N", 0.6667, 0.8333, 0.4096], ["N", 0.5, 0.0, 0.4096], ["N", 0.6667, 0.3333, 0.4096], ["N", 0.8333, 0.6667, 0.4096], ["N", 0.8333, 0.1667, 0.4096], ["Ga", 0.0, 0.5, 0.3687], ["Ga", 0.1667, 0.8333, 0.3687], ["Ga", 0.0, 0.0, 0.3687], ["Ga", 0.1667, 0.3333, 0.3687], ["Ga", 0.3333, 0.6667, 0.3687], ["Ga", 0.3333, 0.1667, 0.3687], ["Ga", 0.5, 0.5, 0.3687], ["Ga", 0.6667, 0.8333, 0.3687], ["Ga", 0.5, 0.0, 0.3687], ["Ga", 0.6667, 0.3333, 0.3687], ["Ga", 0.8333, 0.6667, 0.3687], ["Ga", 0.8333, 0.1667, 0.3687], ["N", 0.1667, 0.6667, 0.3554], ["N", 0.3333, 1.0, 0.3554], ["N", 0.1667, 0.1667, 0.3554], ["N", 0.3333, 0.5, 0.3554], ["N", 0.5, 0.8333, 0.3554], ["N", 0.5, 0.3333, 0.3554], ["N", 0.6667, 0.6667, 0.3554], ["N", 0.8333, 1.0, 0.3554], ["N", 0.6667, 0.1667, 0.3554], ["N", 0.8333, 0.5, 0.3554], ["N", 0.0, 0.8333, 0.3554], ["N", 1.0, 0.3333, 0.3554], ["H", 0.3333, 1.0, 0.3341], ["H", 0.1667, 0.1667, 0.3341], ["H", 0.3333, 0.5, 0.3341], ["H", 0.5, 0.8333, 0.3341], ["H", 0.6667, 0.6667, 0.3341], ["H", 0.6667, 0.1667, 0.3341], ["H", 0.8333, 0.5, 0.3341], ["H", 0.0, 0.8333, 0.3341], ["H", 1.0, 0.3333, 0.3341], ["Ga", 0.9957, 0.4981, 0.9958], ["Ga", 0.1753, 0.8372, 0.9978], ["Ga", 0.004, 0.0042, 0.01], ["Ga", 0.1683, 0.3372, 0.9969], ["Ga", 0.3395, 0.6675, 0.0006], ["Ga", 0.3329, 0.1696, 0.9993], ["Ga", 0.5062, 0.5013, 0.9979], ["Ga", 0.6802, 0.8344, 0.9992], ["Ga", 0.5117, 0.9928, 0.9996], ["Ga", 0.6566, 0.3247, 0.0012], ["Ga", 0.8337, 0.6639, 0.9986], ["Ga", 0.8356, 0.1703, 0.0085], ["N", 0.1647, 0.6649, 0.0114], ["N", 0.3425, 0.0023, 0.0117], ["N", 0.1685, 0.173, 0.014], ["N", 0.3356, 0.4976, 0.0123], ["N", 0.5103, 0.8297, 0.0142], ["N", 0.4959, 0.333, 0.0142], ["N", 0.6715, 0.6659, 0.0133], ["N", 0.8364, 0.0038, 0.0155], ["N", 0.6671, 0.1642, 0.0149], ["N", 0.8307, 0.4949, 0.0121], ["N", 0.0044, 0.8349, 0.0125], ["N", 0.0034, 0.3378, 0.0125], ["Ga", 0.1663, 0.6662, 0.0531], ["Ga", 0.3347, 0.0004, 0.0532], ["Ga", 0.1705, 0.1711, 0.0552], ["Ga", 0.3348, 0.5, 0.0533], ["Ga", 0.5011, 0.8327, 0.0544], ["Ga", 0.4994, 0.3342, 0.0543], ["Ga", 0.6665, 0.6656, 0.0538], ["Ga", 0.8309, 0.9983, 0.0567], ["Ga", 0.6642, 0.1663, 0.0556], ["Ga", 0.8334, 0.4991, 0.0533], ["Ga", 0.0005, 0.83, 0.0548], ["Ga", 0.0037, 0.3373, 0.0545], ["N", 0.0, 0.5, 0.0676], ["N", 0.1667, 0.8333, 0.0676], ["N", 0.0, 0.0, 0.0676], ["N", 0.1667, 0.3333, 0.0676], ["N", 0.3333, 0.6667, 0.0676], ["N", 0.3333, 0.1667, 0.0676], ["N", 0.5, 0.5, 0.0676], ["N", 0.6667, 0.8333, 0.0676], ["N", 0.5, 0.0, 0.0676], ["N", 0.6667, 0.3333, 0.0676], ["N", 0.8333, 0.6667, 0.0676], ["N", 0.8333, 0.1667, 0.0676], ["Ga", 0.0, 0.5, 0.1084], ["Ga", 0.1667, 0.8333, 0.1084], ["Ga", 0.0, 0.0, 0.1084], ["Ga", 0.1667, 0.3333, 0.1084], ["Ga", 0.3333, 0.6667, 0.1084], ["Ga", 0.3333, 0.1667, 0.1084], ["Ga", 0.5, 0.5, 0.1084], ["Ga", 0.6667, 0.8333, 0.1084], ["Ga", 0.5, 0.0, 0.1084], ["Ga", 0.6667, 0.3333, 0.1084], ["Ga", 0.8333, 0.6667, 0.1084], ["Ga", 0.8333, 0.1667, 0.1084], ["N", 0.1667, 0.6667, 0.1218], ["N", 0.3333, 1.0, 0.1218], ["N", 0.1667, 0.1667, 0.1218], ["N", 0.3333, 0.5, 0.1218], ["N", 0.5, 0.8333, 0.1218], ["N", 0.5, 0.3333, 0.1218], ["N", 0.6667, 0.6667, 0.1218], ["N", 0.8333, 1.0, 0.1218], ["N", 0.6667, 0.1667, 0.1218], ["N", 0.8333, 0.5, 0.1218], ["N", 0.0, 0.8333, 0.1218], ["N", 1.0, 0.3333, 0.1218], ["Ga", 0.1667, 0.6667, 0.1626], ["Ga", 0.3333, 1.0, 0.1626], ["Ga", 0.1667, 0.1667, 0.1626], ["Ga", 0.3333, 0.5, 0.1626], ["Ga", 0.5, 0.8333, 0.1626], ["Ga", 0.5, 0.3333, 0.1626], ["Ga", 0.6667, 0.6667, 0.1626], ["Ga", 0.8333, 1.0, 0.1626], ["Ga", 0.6667, 0.1667, 0.1626], ["Ga", 0.8333, 0.5, 0.1626], ["Ga", 0.0, 0.8333, 0.1626], ["Ga", 1.0, 0.3333, 0.1626], ["N", 0.0, 0.5, 0.176], ["N", 0.1667, 0.8333, 0.176], ["N", 0.0, 0.0, 0.176], ["N", 0.1667, 0.3333, 0.176], ["N", 0.3333, 0.6667, 0.176], ["N", 0.3333, 0.1667, 0.176], ["N", 0.5, 0.5, 0.176], ["N", 0.6667, 0.8333, 0.176], ["N", 0.5, 0.0, 0.176], ["N", 0.6667, 0.3333, 0.176], ["N", 0.8333, 0.6667, 0.176], ["N", 0.8333, 0.1667, 0.176], ["Ga", 0.0, 0.5, 0.2168], ["Ga", 0.1667, 0.8333, 0.2168], ["Ga", 0.0, 0.0, 0.2168], ["Ga", 0.1667, 0.3333, 0.2168], ["Ga", 0.3333, 0.6667, 0.2168], ["Ga", 0.3333, 0.1667, 0.2168], ["Ga", 0.5, 0.5, 0.2168], ["Ga", 0.6667, 0.8333, 0.2168], ["Ga", 0.5, 0.0, 0.2168], ["Ga", 0.6667, 0.3333, 0.2168], ["Ga", 0.8333, 0.6667, 0.2168], ["Ga", 0.8333, 0.1667, 0.2168], ["N", 0.1667, 0.6667, 0.2302], ["N", 0.3333, 1.0, 0.2302], ["N", 0.1667, 0.1667, 0.2302], ["N", 0.3333, 0.5, 0.2302], ["N", 0.5, 0.8333, 0.2302], ["N", 0.5, 0.3333, 0.2302], ["N", 0.6667, 0.6667, 0.2302], ["N", 0.8333, 1.0, 0.2302], ["N", 0.6667, 0.1667, 0.2302], ["N", 0.8333, 0.5, 0.2302], ["N", 0.0, 0.8333, 0.2302], ["N", 1.0, 0.3333, 0.2302], ["H", 0.3333, 1.0, 0.2514], ["H", 0.1667, 0.1667, 0.2514], ["H", 0.3333, 0.5, 0.2514], ["H", 0.5, 0.8333, 0.2514], ["H", 0.6667, 0.6667, 0.2514], ["H", 0.6667, 0.1667, 0.2514], ["H", 0.8333, 0.5, 0.2514], ["H", 0.0, 0.8333, 0.2514], ["H", 1.0, 0.3333, 0.2514], ["La", 0.279, 0.7081, 0.7154], ["La", 0.9125, 0.9889, 0.8774], ["O", 0.395, 0.6105, 0.9136], ["O", 0.9797, 0.4795, 0.9569], ["O", 0.5319, 0.4217, 0.7656], ["O", 0.7848, 0.6323, 0.6228], ["La", 0.6643, 0.9258, 0.7117], ["O", 0.6181, 0.5602, 0.8377], ["O", 0.9833, 0.1436, 0.8055], ["O", 0.3028, 0.3039, 0.8069], ["Al", 0.3731, 0.2738, 0.7766], ["O", 0.6578, 0.8932, 0.6237], ["O", 0.8163, 0.9798, 0.6756], ["La", 0.4905, 0.332, 0.8633], ["O", 0.9951, 0.8267, 0.8972], ["La", 0.1954, 0.6706, 0.9342], ["O", 0.3819, 0.7392, 0.8017], ["O", 0.1823, 0.8163, 0.625], ["O", 0.8547, 0.826, 0.8381], ["La", 0.9196, 0.792, 0.7222], ["La", 0.928, 0.5654, 0.6497], ["O", 0.1193, 0.4934, 0.8975], ["La", 0.9647, 0.2865, 0.9233], ["La", 0.1986, 0.4193, 0.7698], ["La", 0.9375, 0.3988, 0.7124], ["O", 0.7327, 0.1637, 0.7248], ["O", 0.6428, 0.7744, 0.7908], ["La", 0.0634, 0.1787, 0.714], ["O", 0.5401, 0.9164, 0.7577], ["O", 0.3573, 0.6873, 0.9632], ["O", 0.9758, 0.9833, 0.6244], ["O", 0.3309, 0.6338, 0.8542], ["O", 0.4875, 0.2717, 0.7096], ["La", 0.4657, 0.0068, 0.8056], ["O", 0.4082, 0.1346, 0.7734], ["O", 0.4682, 0.7665, 0.6817], ["O", 0.703, 0.2137, 0.7887], ["O", 0.1543, 0.3374, 0.9588], ["Al", 0.2881, 0.5381, 0.8854], ["O", 0.1172, 0.4967, 0.8129], ["O", 0.385, 0.1796, 0.9016], ["O", 0.3613, 0.8888, 0.9064], ["O", 0.7557, 0.8614, 0.9636], ["La", 0.9907, 0.8983, 0.944], ["La", 0.5524, 0.3074, 0.6612], ["O", 0.714, 0.3372, 0.856], ["La", 0.7415, 0.4595, 0.9369], ["O", 0.6376, 0.9966, 0.8306], ["La", 0.712, 0.6059, 0.7914], ["La", 0.039, 0.9712, 0.808], ["O", 0.3004, 0.3853, 0.8789], ["O", 0.5165, 0.4929, 0.6656], ["O", 0.1326, 0.0767, 0.8513], ["La", 0.0444, 0.6546, 0.7772], ["La", 0.855, 0.334, 0.8245], ["O", 0.5505, 0.9814, 0.9626], ["La", 0.801, 0.0737, 0.7727], ["Al", 0.2447, 0.6646, 0.8268], ["O", 0.1206, 0.5486, 0.7461], ["La", 0.2196, 0.467, 0.6563], ["O", 0.1644, 0.8177, 0.7396], ["La", 0.4194, 0.8633, 0.6455], ["La", 0.4768, 0.49, 0.716], ["O", 0.6982, 0.3099, 0.6249], ["La", 0.313, 0.0473, 0.725], ["La", 0.6477, 0.2955, 0.7472], ["O", 0.1352, 0.2854, 0.6243], ["O", 0.4437, 0.0928, 0.8484], ["La", 0.8895, 0.1325, 0.6409], ["O", 0.6099, 0.2803, 0.9646], ["O", 0.6878, 0.711, 0.7088], ["O", 0.3505, 0.6559, 0.6234], ["O", 0.1143, 0.5855, 0.682], ["O", 0.1825, 0.857, 0.9591], ["O", 0.9807, 0.0801, 0.9207], ["La", 0.428, 0.075, 0.941], ["O", 0.9971, 0.279, 0.6766], ["O", 0.5299, 0.5019, 0.9599], ["La", 0.5674, 0.8096, 0.9345], ["O", 0.9912, 0.2698, 0.7505], ["O", 0.9328, 0.7635, 0.6731], ["O", 0.7413, 0.2399, 0.9151], ["O", 0.8708, 0.5506, 0.8153], ["La", 0.6457, 0.1042, 0.8763], ["La", 0.1448, 0.2959, 0.8414], ["O", 0.4091, 0.622, 0.7492], ["O", 0.3358, 0.945, 0.6818], ["O", 0.8634, 0.6715, 0.9607], ["O", 0.3496, 0.1496, 0.6276], ["O", 0.2526, 0.4264, 0.7041], ["O", 0.6588, 0.4976, 0.8949], ["O", 0.8419, 0.5231, 0.7487], ["O", 0.0315, 0.4729, 0.6223], ["O", 0.6683, 0.8935, 0.8857], ["O", 0.78, 0.418, 0.6833], ["Al", 0.4939, 0.7556, 0.7737], ["O", 0.9178, 0.2061, 0.8657], ["La", 0.2432, 0.9519, 0.8741], ["La", 0.3445, 0.3633, 0.9327], ["La", 0.828, 0.6167, 0.8616], ["O", 0.1992, 0.7982, 0.8289], ["O", 0.9369, 0.7932, 0.7762], ["O", 0.2504, 0.2406, 0.7493], ["La", 0.5884, 0.7683, 0.8412], ["La", 0.1409, 0.9639, 0.6542], ["La", 0.7086, 0.7348, 0.6573], ["O", 0.1208, 0.0145, 0.7019], ["O", 0.8735, 0.9756, 0.7368], ["O", 0.296, 0.1645, 0.9618]]}, "structure_after_r2scan": {"lattice_angstrom": [[9.567, 5.524, 0.0], [-9.567, 5.524, 0.0], [0.0, 0.0, 47.917]], "sites_fractional": [["Ga", 0.0011, 0.4958, 0.5868], ["Ga", 0.1626, 0.8292, 0.5875], ["Ga", 0.9952, 0.9967, 0.5871], ["Ga", 0.1629, 0.3233, 0.5885], ["Ga", 0.3277, 0.6644, 0.5865], ["Ga", 0.3357, 0.1678, 0.59], ["Ga", 0.5009, 0.5017, 0.5807], ["Ga", 0.661, 0.8453, 0.5872], ["Ga", 0.4995, 0.9986, 0.5777], ["Ga", 0.6724, 0.329, 0.5895], ["Ga", 0.8223, 0.6604, 0.5873], ["Ga", 0.8317, 0.1642, 0.5749], ["N", 0.1637, 0.6651, 0.5721], ["N", 0.3316, 0.0003, 0.573], ["N", 0.1679, 0.1616, 0.5733], ["N", 0.3288, 0.4951, 0.5734], ["N", 0.4926, 0.8288, 0.5704], ["N", 0.5047, 0.3342, 0.5741], ["N", 0.6624, 0.6749, 0.5726], ["N", 0.8316, 0.997, 0.5704], ["N", 0.6648, 0.1657, 0.5698], ["N", 0.8318, 0.4965, 0.5732], ["N", 0.994, 0.8279, 0.5735], ["N", 0.0018, 0.3305, 0.5712], ["Ga", 0.1662, 0.6671, 0.532], ["Ga", 0.3299, 0.9998, 0.5316], ["Ga", 0.1669, 0.166, 0.5328], ["Ga", 0.3313, 0.4991, 0.5318], ["Ga", 0.4991, 0.8307, 0.5304], ["Ga", 0.5005, 0.3317, 0.5323], ["Ga", 0.6678, 0.669, 0.5315], ["Ga", 0.8338, 0.9968, 0.5302], ["Ga", 0.6656, 0.1684, 0.5292], ["Ga", 0.8335, 0.4998, 0.5327], ["Ga", 0.9991, 0.8322, 0.5327], ["Ga", 0.0038, 0.3366, 0.5306], ["N", 0.0, 0.5, 0.518], ["N", 0.1667, 0.8333, 0.518], ["N", 0.0, 0.0, 0.518], ["N", 0.1667, 0.3333, 0.518], ["N", 0.3333, 0.6667, 0.518], ["N", 0.3333, 0.1667, 0.518], ["N", 0.5, 0.5, 0.518], ["N", 0.6667, 0.8333, 0.518], ["N", 0.5, 0.0, 0.518], ["N", 0.6667, 0.3333, 0.518], ["N", 0.8333, 0.6667, 0.518], ["N", 0.8333, 0.1667, 0.518], ["Ga", 0.0, 0.5, 0.4771], ["Ga", 0.1667, 0.8333, 0.4771], ["Ga", 0.0, 0.0, 0.4771], ["Ga", 0.1667, 0.3333, 0.4771], ["Ga", 0.3333, 0.6667, 0.4771], ["Ga", 0.3333, 0.1667, 0.4771], ["Ga", 0.5, 0.5, 0.4771], ["Ga", 0.6667, 0.8333, 0.4771], ["Ga", 0.5, 0.0, 0.4771], ["Ga", 0.6667, 0.3333, 0.4771], ["Ga", 0.8333, 0.6667, 0.4771], ["Ga", 0.8333, 0.1667, 0.4771], ["N", 0.1667, 0.6667, 0.4638], ["N", 0.3333, 1.0, 0.4638], ["N", 0.1667, 0.1667, 0.4638], ["N", 0.3333, 0.5, 0.4638], ["N", 0.5, 0.8333, 0.4638], ["N", 0.5, 0.3333, 0.4638], ["N", 0.6667, 0.6667, 0.4638], ["N", 0.8333, 1.0, 0.4638], ["N", 0.6667, 0.1667, 0.4638], ["N", 0.8333, 0.5, 0.4638], ["N", 0.0, 0.8333, 0.4638], ["N", 1.0, 0.3333, 0.4638], ["Ga", 0.1667, 0.6667, 0.4229], ["Ga", 0.3333, 1.0, 0.4229], ["Ga", 0.1667, 0.1667, 0.4229], ["Ga", 0.3333, 0.5, 0.4229], ["Ga", 0.5, 0.8333, 0.4229], ["Ga", 0.5, 0.3333, 0.4229], ["Ga", 0.6667, 0.6667, 0.4229], ["Ga", 0.8333, 1.0, 0.4229], ["Ga", 0.6667, 0.1667, 0.4229], ["Ga", 0.8333, 0.5, 0.4229], ["Ga", 0.0, 0.8333, 0.4229], ["Ga", 1.0, 0.3333, 0.4229], ["N", 0.0, 0.5, 0.4096], ["N", 0.1667, 0.8333, 0.4096], ["N", 0.0, 0.0, 0.4096], ["N", 0.1667, 0.3333, 0.4096], ["N", 0.3333, 0.6667, 0.4096], ["N", 0.3333, 0.1667, 0.4096], ["N", 0.5, 0.5, 0.4096], ["N", 0.6667, 0.8333, 0.4096], ["N", 0.5, 0.0, 0.4096], ["N", 0.6667, 0.3333, 0.4096], ["N", 0.8333, 0.6667, 0.4096], ["N", 0.8333, 0.1667, 0.4096], ["Ga", 0.0, 0.5, 0.3687], ["Ga", 0.1667, 0.8333, 0.3687], ["Ga", 0.0, 0.0, 0.3687], ["Ga", 0.1667, 0.3333, 0.3687], ["Ga", 0.3333, 0.6667, 0.3687], ["Ga", 0.3333, 0.1667, 0.3687], ["Ga", 0.5, 0.5, 0.3687], ["Ga", 0.6667, 0.8333, 0.3687], ["Ga", 0.5, 0.0, 0.3687], ["Ga", 0.6667, 0.3333, 0.3687], ["Ga", 0.8333, 0.6667, 0.3687], ["Ga", 0.8333, 0.1667, 0.3687], ["N", 0.1667, 0.6667, 0.3554], ["N", 0.3333, 1.0, 0.3554], ["N", 0.1667, 0.1667, 0.3554], ["N", 0.3333, 0.5, 0.3554], ["N", 0.5, 0.8333, 0.3554], ["N", 0.5, 0.3333, 0.3554], ["N", 0.6667, 0.6667, 0.3554], ["N", 0.8333, 1.0, 0.3554], ["N", 0.6667, 0.1667, 0.3554], ["N", 0.8333, 0.5, 0.3554], ["N", 0.0, 0.8333, 0.3554], ["N", 1.0, 0.3333, 0.3554], ["H", 0.3333, 1.0, 0.3341], ["H", 0.1667, 0.1667, 0.3341], ["H", 0.3333, 0.5, 0.3341], ["H", 0.5, 0.8333, 0.3341], ["H", 0.6667, 0.6667, 0.3341], ["H", 0.6667, 0.1667, 0.3341], ["H", 0.8333, 0.5, 0.3341], ["H", 0.0, 0.8333, 0.3341], ["H", 1.0, 0.3333, 0.3341], ["Ga", 0.9964, 0.5031, 0.9954], ["Ga", 0.1738, 0.8423, 0.9979], ["Ga", 0.0031, 0.0064, 0.0095], ["Ga", 0.1675, 0.3406, 0.9967], ["Ga", 0.3394, 0.6714, 0.9998], ["Ga", 0.3328, 0.1746, 0.9994], ["Ga", 0.5061, 0.5033, 0.9979], ["Ga", 0.676, 0.8352, 0.9986], ["Ga", 0.5089, 0.9972, 0.9995], ["Ga", 0.6588, 0.33, 0.0012], ["Ga", 0.8339, 0.668, 0.9984], ["Ga", 0.8345, 0.172, 0.0073], ["N", 0.1654, 0.6695, 0.0115], ["N", 0.3413, 0.0067, 0.0121], ["N", 0.1671, 0.1756, 0.0141], ["N", 0.3359, 0.5014, 0.0122], ["N", 0.5095, 0.8341, 0.0141], ["N", 0.4967, 0.3361, 0.0146], ["N", 0.6711, 0.669, 0.0133], ["N", 0.835, 0.0053, 0.0152], ["N", 0.6672, 0.1675, 0.0148], ["N", 0.8319, 0.4998, 0.0123], ["N", 0.0033, 0.8375, 0.0131], ["N", 0.0019, 0.3404, 0.0124], ["Ga", 0.1662, 0.6667, 0.0527], ["Ga", 0.3347, 0.001, 0.053], ["Ga", 0.1702, 0.1713, 0.0549], ["Ga", 0.3348, 0.5006, 0.0529], ["Ga", 0.501, 0.8331, 0.0539], ["Ga", 0.4994, 0.3345, 0.0542], ["Ga", 0.6665, 0.6659, 0.0535], ["Ga", 0.8307, 0.9987, 0.0561], ["Ga", 0.6644, 0.1666, 0.0552], ["Ga", 0.8337, 0.4999, 0.0531], ["Ga", 0.0003, 0.8305, 0.0545], ["Ga", 0.0033, 0.3374, 0.0539], ["N", 0.0, 0.5, 0.0676], ["N", 0.1667, 0.8333, 0.0676], ["N", 0.0, 0.0, 0.0676], ["N", 0.1667, 0.3333, 0.0676], ["N", 0.3333, 0.6667, 0.0676], ["N", 0.3333, 0.1667, 0.0676], ["N", 0.5, 0.5, 0.0676], ["N", 0.6667, 0.8333, 0.0676], ["N", 0.5, 0.0, 0.0676], ["N", 0.6667, 0.3333, 0.0676], ["N", 0.8333, 0.6667, 0.0676], ["N", 0.8333, 0.1667, 0.0676], ["Ga", 0.0, 0.5, 0.1084], ["Ga", 0.1667, 0.8333, 0.1084], ["Ga", 0.0, 0.0, 0.1084], ["Ga", 0.1667, 0.3333, 0.1084], ["Ga", 0.3333, 0.6667, 0.1084], ["Ga", 0.3333, 0.1667, 0.1084], ["Ga", 0.5, 0.5, 0.1084], ["Ga", 0.6667, 0.8333, 0.1084], ["Ga", 0.5, 0.0, 0.1084], ["Ga", 0.6667, 0.3333, 0.1084], ["Ga", 0.8333, 0.6667, 0.1084], ["Ga", 0.8333, 0.1667, 0.1084], ["N", 0.1667, 0.6667, 0.1218], ["N", 0.3333, 1.0, 0.1218], ["N", 0.1667, 0.1667, 0.1218], ["N", 0.3333, 0.5, 0.1218], ["N", 0.5, 0.8333, 0.1218], ["N", 0.5, 0.3333, 0.1218], ["N", 0.6667, 0.6667, 0.1218], ["N", 0.8333, 1.0, 0.1218], ["N", 0.6667, 0.1667, 0.1218], ["N", 0.8333, 0.5, 0.1218], ["N", 0.0, 0.8333, 0.1218], ["N", 1.0, 0.3333, 0.1218], ["Ga", 0.1667, 0.6667, 0.1626], ["Ga", 0.3333, 1.0, 0.1626], ["Ga", 0.1667, 0.1667, 0.1626], ["Ga", 0.3333, 0.5, 0.1626], ["Ga", 0.5, 0.8333, 0.1626], ["Ga", 0.5, 0.3333, 0.1626], ["Ga", 0.6667, 0.6667, 0.1626], ["Ga", 0.8333, 1.0, 0.1626], ["Ga", 0.6667, 0.1667, 0.1626], ["Ga", 0.8333, 0.5, 0.1626], ["Ga", 0.0, 0.8333, 0.1626], ["Ga", 1.0, 0.3333, 0.1626], ["N", 0.0, 0.5, 0.176], ["N", 0.1667, 0.8333, 0.176], ["N", 0.0, 0.0, 0.176], ["N", 0.1667, 0.3333, 0.176], ["N", 0.3333, 0.6667, 0.176], ["N", 0.3333, 0.1667, 0.176], ["N", 0.5, 0.5, 0.176], ["N", 0.6667, 0.8333, 0.176], ["N", 0.5, 0.0, 0.176], ["N", 0.6667, 0.3333, 0.176], ["N", 0.8333, 0.6667, 0.176], ["N", 0.8333, 0.1667, 0.176], ["Ga", 0.0, 0.5, 0.2168], ["Ga", 0.1667, 0.8333, 0.2168], ["Ga", 0.0, 0.0, 0.2168], ["Ga", 0.1667, 0.3333, 0.2168], ["Ga", 0.3333, 0.6667, 0.2168], ["Ga", 0.3333, 0.1667, 0.2168], ["Ga", 0.5, 0.5, 0.2168], ["Ga", 0.6667, 0.8333, 0.2168], ["Ga", 0.5, 0.0, 0.2168], ["Ga", 0.6667, 0.3333, 0.2168], ["Ga", 0.8333, 0.6667, 0.2168], ["Ga", 0.8333, 0.1667, 0.2168], ["N", 0.1667, 0.6667, 0.2302], ["N", 0.3333, 1.0, 0.2302], ["N", 0.1667, 0.1667, 0.2302], ["N", 0.3333, 0.5, 0.2302], ["N", 0.5, 0.8333, 0.2302], ["N", 0.5, 0.3333, 0.2302], ["N", 0.6667, 0.6667, 0.2302], ["N", 0.8333, 1.0, 0.2302], ["N", 0.6667, 0.1667, 0.2302], ["N", 0.8333, 0.5, 0.2302], ["N", 0.0, 0.8333, 0.2302], ["N", 1.0, 0.3333, 0.2302], ["H", 0.3333, 1.0, 0.2514], ["H", 0.1667, 0.1667, 0.2514], ["H", 0.3333, 0.5, 0.2514], ["H", 0.5, 0.8333, 0.2514], ["H", 0.6667, 0.6667, 0.2514], ["H", 0.6667, 0.1667, 0.2514], ["H", 0.8333, 0.5, 0.2514], ["H", 0.0, 0.8333, 0.2514], ["H", 1.0, 0.3333, 0.2514], ["La", 0.2829, 0.7515, 0.7154], ["La", 0.9166, 0.0226, 0.8767], ["O", 0.4054, 0.6394, 0.9127], ["O", 0.9839, 0.4947, 0.9569], ["O", 0.5266, 0.4601, 0.7643], ["O", 0.7644, 0.6205, 0.6235], ["La", 0.6621, 0.9638, 0.7111], ["O", 0.6167, 0.5936, 0.8365], ["O", 0.9725, 0.1828, 0.8076], ["O", 0.2975, 0.3386, 0.8054], ["Al", 0.3707, 0.3095, 0.7755], ["O", 0.6492, 0.9104, 0.6214], ["O", 0.805, 0.0207, 0.6734], ["La", 0.4947, 0.3676, 0.8627], ["O", 0.9966, 0.8517, 0.896], ["La", 0.199, 0.6931, 0.9341], ["O", 0.3847, 0.7767, 0.8015], ["O", 0.1702, 0.8371, 0.6256], ["O", 0.8511, 0.8625, 0.8373], ["La", 0.9188, 0.8277, 0.7219], ["La", 0.9548, 0.6187, 0.65], ["O", 0.1276, 0.523, 0.8979], ["La", 0.9665, 0.3095, 0.9222], ["La", 0.2039, 0.4617, 0.768], ["La", 0.9426, 0.4389, 0.7122], ["O", 0.7365, 0.2032, 0.7242], ["O", 0.6459, 0.8164, 0.7895], ["La", 0.0569, 0.2109, 0.7144], ["O", 0.5385, 0.9584, 0.7577], ["O", 0.359, 0.6984, 0.9629], ["O", 0.9612, 0.9952, 0.624], ["O", 0.3321, 0.6561, 0.8532], ["O", 0.4928, 0.3126, 0.7068], ["La", 0.4681, 0.0465, 0.8045], ["O", 0.4089, 0.1735, 0.7725], ["O", 0.4675, 0.7968, 0.6807], ["O", 0.7005, 0.2553, 0.7875], ["O", 0.1523, 0.3473, 0.9591], ["Al", 0.295, 0.5663, 0.8851], ["O", 0.1197, 0.5325, 0.8122], ["O", 0.4064, 0.2285, 0.9039], ["O", 0.3527, 0.9129, 0.9061], ["O", 0.7458, 0.8657, 0.9631], ["La", 0.9841, 0.9072, 0.9423], ["La", 0.5682, 0.3537, 0.6598], ["O", 0.7239, 0.3778, 0.856], ["La", 0.7322, 0.4715, 0.9355], ["O", 0.6434, 0.0397, 0.829], ["La", 0.7127, 0.6441, 0.79], ["La", 0.034, 0.0149, 0.8068], ["O", 0.2991, 0.4095, 0.8792], ["O", 0.5053, 0.5258, 0.6641], ["O", 0.1343, 0.109, 0.8506], ["La", 0.0491, 0.699, 0.7771], ["La", 0.8573, 0.3733, 0.8227], ["O", 0.5445, 0.9935, 0.9626], ["La", 0.7974, 0.1122, 0.7726], ["Al", 0.2491, 0.6961, 0.8265], ["O", 0.1181, 0.5891, 0.7456], ["La", 0.2286, 0.497, 0.6575], ["O", 0.1693, 0.8617, 0.7396], ["La", 0.4183, 0.8969, 0.646], ["La", 0.4778, 0.5302, 0.7145], ["O", 0.6778, 0.2716, 0.6246], ["La", 0.3137, 0.089, 0.7242], ["La", 0.6496, 0.338, 0.7459], ["O", 0.1405, 0.3029, 0.6258], ["O", 0.4453, 0.1294, 0.8481], ["La", 0.8867, 0.1836, 0.6404], ["O", 0.6158, 0.2917, 0.965], ["O", 0.6894, 0.749, 0.7065], ["O", 0.3411, 0.6805, 0.6238], ["O", 0.1224, 0.6235, 0.6816], ["O", 0.1781, 0.8707, 0.9599], ["O", 0.9684, 0.0919, 0.9222], ["La", 0.4298, 0.0965, 0.94], ["O", 0.9995, 0.316, 0.6763], ["O", 0.5306, 0.5033, 0.9602], ["La", 0.5738, 0.8406, 0.9319], ["O", 0.9926, 0.3079, 0.7512], ["O", 0.9356, 0.8034, 0.6718], ["O", 0.7403, 0.2605, 0.9157], ["O", 0.8726, 0.5889, 0.8141], ["La", 0.6523, 0.1406, 0.8747], ["La", 0.1477, 0.336, 0.8407], ["O", 0.4141, 0.6682, 0.7479], ["O", 0.3401, 0.9752, 0.6828], ["O", 0.8617, 0.6803, 0.9608], ["O", 0.3531, 0.1678, 0.6274], ["O", 0.2485, 0.4645, 0.7062], ["O", 0.6654, 0.5349, 0.8945], ["O", 0.8401, 0.5675, 0.7481], ["O", 0.0108, 0.4725, 0.6236], ["O", 0.6687, 0.9272, 0.8843], ["O", 0.7902, 0.4642, 0.6813], ["Al", 0.4958, 0.7977, 0.7731], ["O", 0.9237, 0.2396, 0.8689], ["La", 0.2416, 0.9765, 0.8717], ["La", 0.3438, 0.3822, 0.932], ["La", 0.8297, 0.6524, 0.8602], ["O", 0.2013, 0.8262, 0.831], ["O", 0.9381, 0.8336, 0.7755], ["O", 0.2459, 0.2702, 0.7485], ["La", 0.5925, 0.805, 0.8396], ["La", 0.1398, 0.0059, 0.6534], ["La", 0.7115, 0.7726, 0.6563], ["O", 0.1192, 0.0513, 0.7006], ["O", 0.8676, 0.0095, 0.7364], ["O", 0.2969, 0.1789, 0.9624]]}, "definitions": "The barrier for holes is the channel's valence edge less the insulator's, and that for electrons is the insulator's conduction edge less the channel's. By our own rule, the glass's valence edge passes over one filled level for every 20 anions, which in oxides usually puts it 0.2 to 0.7 eV under the highest, and with nitrogen can put it further. Its conduction edge passes over up to as many empty levels that are spread over fewer than ten atoms.", "run_times": ["r²SCAN and HSE06 on the channel's crystal (4 atoms): 11 s on 16 vCPUs (Intel Xeon).", "melt, quench and vibrations of the glass with PET-MAD, 6 runs (95 atoms): 807 to 944 s each on 4 vCPUs (Intel Xeon).", "r²SCAN relaxation of the glass in the DFT code, 6 runs (95 atoms): 131 to 1,472 s each on 16 vCPUs (AMD EPYC, Intel Xeon).", "levels of the glass in the DFT code, once with HSE06 and twice with dielectric-dependent PBE0, 6 runs (95 atoms): 270 to 1,296 s each on 16 vCPUs (AMD EPYC, Intel Xeon).", "melt and quench of the insulator on the channel with PET-MAD, 10 runs (277 atoms): 631 to 1,499 s each on 16 vCPUs (AMD EPYC, Intel Xeon).", "r²SCAN relaxation of the stack in the DFT code, 10 runs (367 atoms): 389 to 1,281 s each on 16 vCPUs (AMD EPYC, Intel Xeon)."]}